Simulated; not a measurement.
{"title": "Co-reactant's ligand exchange, on α-cristobalite SiO₂(101) with 4.9 single silanols per nm²: first AlCl₃ monomer binds at O–H and loses Cl as HCl; and in this step H₂O replaces the grafted group's Cl with OH, releasing HCl", "sort": "co-reactant's ligand exchange", "process": "Steps of this sort occur in a co-reactant's half-cycle of atomic layer deposition. These molecules and this surface are one of many combinations that were calculated for comparison, and need not be a working process.", "equation": "O–AlCl₂* + H₂O → O–AlCl(OH)* + HCl", "notation": "A star marks what is bound to the surface. The atoms before a grafted atom count the surface's hydrogens that its ligands have taken, and it may be bonded to more.", "surface": "α-cristobalite SiO₂(101) with 4.9 single silanols per nm², carrying the product of O–H* + AlCl₃ → O–AlCl₂* + HCl. Its Al atom is bonded to one O and one OH of the face's own", "molecules": ["AlCl₃, aluminium trichloride", "H₂O, water", "HCl, hydrogen chloride"], "series": [{"series": "on several surfaces: first AlCl₃ monomer binds at X–H and loses Cl as HCl; and in this step H₂O replaces the grafted group's Cl with OH, releasing HCl", "what_changes": "the surface", "here": "α-cristobalite SiO₂(101) with 4.9 single silanols per nm²"}, {"series": "on α-cristobalite SiO₂(101) with 4.9 single silanols per nm²: first MCl₃ binds at O–H and loses Cl as HCl; and in this step H₂O replaces the grafted group's Cl with OH, releasing HCl", "what_changes": "the central atom M", "here": "Al"}, {"series": "on α-cristobalite SiO₂(101) with 4.9 single silanols per nm²: first AlL₃ binds at O–H and loses L as HL; and in this step H₂O replaces the grafted group's L with OH, releasing HL", "what_changes": "the ligand L", "here": "Cl"}, {"series": "on α-cristobalite SiO₂(101) with 4.9 single silanols per nm²: first AlCl₃ monomer binds at O–H and loses Cl as HCl; and in this step HY replaces the grafted group's Cl with Y, releasing HCl", "what_changes": "the molecule HY", "here": "H₂O"}, {"series": "on α-cristobalite SiO₂(101) with 4.9 single silanols per nm²: first AlCl₃ monomer binds at O–H and loses Cl as HCl; and in this step H₂O replaces the grafted group's Cl with OH, releasing HCl, with or without a helper, whose own adsorption counts in energies from the gas", "what_changes": "the helping molecule", "here": "none"}, {"series": "on α-cristobalite SiO₂(101) with 4.9 single silanols per nm²: H₂O replaces one Cl of grafted AlCl₃ monomer after another", "what_changes": "the number of ligands already replaced", "here": 0}], "method": {"slab": "The slab was cut from the bulk crystal, with two sheets of tetrahedra. Its lowest layers are held at the bulk's places, and their cut bonds are capped with H. Its top was annealed with the learned potential PET-MAD-S 1.6, and r²SCAN+rVV10 then chose among several forms. The cell has r²SCAN+rVV10's own lattice constants. For this record DFT relaxed all but the 40 held atoms of the slab's 114 (AlSi₃₂H₁₅O₆₄Cl₂), in a periodic cell of 12.86 by 12.86 Å at 99° (1.63 nm²) that is 25 Å high.", "dft": "Plane-wave PAW DFT in our DFT code, with a cutoff of 540 eV (around which the plane waves fade out), the Γ point alone, Gaussian smearing of 0.01 eV and a dipole correction. Each gas is one molecule in a box, at the same cutoff. Structures were converged on r²SCAN+rVV10's own forces, to 0.03 eV/Å unless a doubt says otherwise, by our optimiser, in which a learned potential only chooses the next point. Each energy is then a single point with a search for lower electronic states, magnetic ones included. The values in HSE06-D3(BJ), rev-vdW-DF2, RPBE and ωB97M-V are such single points on r²SCAN+rVV10's structures, and not those methods' own minima or saddles. RPBE has no dispersion term, so can put a state that dispersion binds, as it does a large adsorbed molecule, far too high.", "search": "Paths were searched with the potential PET-MAD (PET-MAD-S 1.6, learned from r²SCAN without spin), with D3(BJ) added. From 6 choices of reacting atoms it relaxed 206 poses with the bonds half made, tried to climb from 33 of them to saddles, and drove the bonds from 20 other starts, and found 20 paths, repeats included. The choices were of these sorts: at the grafted Al, with the molecule's hydrogen going straight to the Cl; at the grafted Al, with the molecule's proton passed on by an OH bonded to one Si; at the grafted Al, with the molecule's proton passed on by an OH bonded to one Al and one Si. A second learned potential made 160 further searches for saddles and relaxed 200 poses of the adsorbed gas. 8 of the lowest paths were then tried in DFT. The record gives one that runs downhill from the gas if there is one, and otherwise the lowest, preferring those without side reactions. Each saddle has a negative curvature in DFT, and was followed down on both sides. A lower path, or another reaction altogether, may exist. Any barrier between the gas and the path's start wasn't searched for in DFT.", "zero_point_terms": "They are harmonic, from the vibrations of 9 atoms at and around the reacting bonds, with all the others held. Each is for r²SCAN+rVV10's own states, and needn't suit a method whose value is between others.", "warnings": "The optimiser's points go through the program's interface for dynamics, which can warn of a trajectory's energy whenever the search jumps to an unrelated structure. A real change of electronic state at a given structure shows against its single point, and is then listed as a doubt."}, "known_errors": ["This sort of step missed our check against measurements. Against 4 measured apparent activation energies, of silanes with silica's OH and of water with Al–CH₃, with zero-point terms added, r²SCAN+rVV10 was off by 0.27 eV on average (31% of their mean size), and too low in 2. On the same structures the error was 0.26 eV (30%) in HSE06-D3(BJ), 0.28 eV (33%) in rev-vdW-DF2, 0.48 eV (56%) in RPBE. Of 5 differences over 0.3 eV between those cases, r²SCAN+rVV10 had the right sign in 3, and was off by 0.45 eV (55%) on average. One reference was measured in supercritical CO₂, and one is our slope through two measured rates. No barrier of a metal precursor, or on a nitride, was checked. As a rough test of energies, one molecule's ligand exchanges in r²SCAN+rVV10 released this share of a whole cycle's measured heat, which includes the film's condensation: 72% for Al₂O₃.", "In 97 random steps of this kind, searched with one potential, a second search with twice the tries found a path more than 0.1 eV lower, or one with no barrier, in 16, where barriers averaged 0.9 eV. Three slower ones hadn't ended, and neither search can find a mechanism that wasn't among its routes.", "On our structures, mostly of non-metals, VASP's single points repeated 133 of r²SCAN+rVV10's barriers to 0.008 eV on average (1% of their mean size), and 159 reaction energies to 0.012 eV (1%). A finer k-mesh moved such values by under 0.01 eV on average (under 1%), and by 0.17 eV at most.", "Energies are electronic ones, extrapolated to no smearing, with no zero-point, thermal or entropy terms and no spin–orbit coupling. They hold for this slab and coverage, and the slab's size wasn't varied for this case."], "doubts": ["Some of these results are doubtful; see the notes after them."], "reacting_bonds": {"site_and_mechanism": "at the grafted Al, with the molecule's hydrogen going straight to the Cl", "bonds_to_form": ["H116–Cl113", "Al112–O115"], "bonds_to_break": ["O115–H116"], "bonds_free_to_break_or_stay": ["Al112–Cl113"]}, "outcome": "One saddle was found on the path. The path's largest rise is from the adsorbed complex to the products apart.", "values": [{"quantity": "barrier", "definition": "The energy of the saddle less that of the adsorbed complex. The path itself starts 0.44 eV above the latter, and no barrier between those two was calculated.", "eV": {"r²SCAN+rVV10": 1.11, "HSE06-D3(BJ)": 1.16, "rev-vdW-DF2": 1.11, "RPBE": 1.26, "ωB97M-V": 1.1}, "agreement": "The slab's 4 methods with dispersion span 0.06 eV, or 5% of r²SCAN+rVV10's value.", "zero_point_term_to_add_eV": {"r²SCAN+rVV10": 0.0}}, {"quantity": "saddle's energy from the gas", "definition": "The energy of the saddle less that of the reactants apart. It's negative where the saddle lies below the gas's level.", "eV": {"r²SCAN+rVV10": 0.1, "HSE06-D3(BJ)": 0.21, "rev-vdW-DF2": 0.16, "RPBE": 0.66, "ωB97M-V": 0.21}, "agreement": "The slab's 4 methods with dispersion agree on the sign, and span 0.11 eV. RPBE, without dispersion, has the same sign as r²SCAN+rVV10.", "zero_point_term_to_add_eV": {"r²SCAN+rVV10": 0.07}}, {"quantity": "reverse barrier", "definition": "The energy of the saddle less that of the path's end.", "eV": {"r²SCAN+rVV10": 0.39, "HSE06-D3(BJ)": 0.42, "rev-vdW-DF2": 0.44, "RPBE": 0.6, "ωB97M-V": 0.34}, "agreement": "The slab's 4 methods with dispersion span 0.10 eV, or 26% of r²SCAN+rVV10's value.", "zero_point_term_to_add_eV": {"r²SCAN+rVV10": 0.08}}, {"quantity": "largest rise", "definition": "Each method's own largest rise from one state to a later one, between the reactants and the products, among the states that it calculated. In r²SCAN+rVV10 it's from the adsorbed complex to the products apart.", "eV": {"r²SCAN+rVV10": 1.23, "HSE06-D3(BJ)": 1.25, "rev-vdW-DF2": 1.14, "RPBE": 1.26, "ωB97M-V": 1.11}, "agreement": "The slab's 4 methods with dispersion span 0.14 eV, or 11% of r²SCAN+rVV10's value.", "zero_point_term_to_add_eV": {"r²SCAN+rVV10": -0.12}}, {"quantity": "adsorption energy", "definition": "The energy of the adsorbed complex less that of the reactants apart. It's negative where the gas binds, before it reacts. Only places near the reacting sites were searched.", "eV": {"r²SCAN+rVV10": -1.01, "HSE06-D3(BJ)": -0.96, "rev-vdW-DF2": -0.95, "RPBE": -0.59, "ωB97M-V": -0.89}, "agreement": "The slab's 4 methods with dispersion agree on the sign, and span 0.12 eV, or 12% of r²SCAN+rVV10's value. RPBE, without dispersion, has the same sign as r²SCAN+rVV10.", "zero_point_term_to_add_eV": {"r²SCAN+rVV10": 0.06}}, {"quantity": "reaction energy", "definition": "The energy of the products apart less that of the reactants apart. It's negative where the step releases energy. The surface after was relaxed from this path's end, and may not be in its lowest form.", "eV": {"r²SCAN+rVV10": 0.22, "HSE06-D3(BJ)": 0.29, "rev-vdW-DF2": 0.2, "RPBE": 0.22, "ωB97M-V": 0.23}, "agreement": "The slab's 4 methods with dispersion agree on the sign, and span 0.09 eV, or 41% of r²SCAN+rVV10's value. RPBE, without dispersion, has the same sign as r²SCAN+rVV10.", "zero_point_term_to_add_eV": {"r²SCAN+rVV10": -0.06}}, {"quantity": "reaction energy to the lowest product found", "definition": "The same equation's energy, to the lowest product of a separate search over sites and conformers, which a learned potential proposed and DFT relaxed. No path to that product was calculated. This case's series take this value. Its route or site, before it relaxed: at the grafted Al, with the molecule's proton passed on by an OH bonded to one Al and one Si. In it O105 is bonded to H116, Si81 and Al112; Al112 is bonded to O98, O115, O105 and Cl113; O115 is bonded to H117 and Al112; H116 is bonded to O105.", "eV": {"r²SCAN+rVV10": 0.12, "HSE06-D3(BJ)": 0.19, "rev-vdW-DF2": 0.1, "RPBE": 0.1, "ωB97M-V": 0.13}, "agreement": "The slab's 4 methods with dispersion agree on the sign, and span 0.09 eV, or 75% of r²SCAN+rVV10's value. RPBE, without dispersion, has the same sign as r²SCAN+rVV10."}, {"quantity": "reaction energy before anything leaves", "definition": "The energy of the path's end less that of the reactants apart.", "eV": {"r²SCAN+rVV10": -0.29, "HSE06-D3(BJ)": -0.21, "rev-vdW-DF2": -0.28, "RPBE": 0.06, "ωB97M-V": -0.13}, "agreement": "The slab's 4 methods with dispersion agree on the sign, and span 0.16 eV, or 55% of r²SCAN+rVV10's value. RPBE, without dispersion, has the opposite sign to r²SCAN+rVV10.", "zero_point_term_to_add_eV": {"r²SCAN+rVV10": -0.01}}, {"quantity": "desorption energy of what leaves", "definition": "The energy of the products apart less that of the path's end. It includes the surface's relaxation afterwards, and no barrier to it was searched for.", "eV": {"r²SCAN+rVV10": 0.5, "HSE06-D3(BJ)": 0.5, "rev-vdW-DF2": 0.48, "RPBE": 0.16, "ωB97M-V": 0.35}, "agreement": "The slab's 4 methods with dispersion agree on the sign, and span 0.15 eV, or 30% of r²SCAN+rVV10's value. RPBE, without dispersion, has the same sign as r²SCAN+rVV10.", "zero_point_term_to_add_eV": {"r²SCAN+rVV10": -0.05}}], "rate_constants": {"about": "log₁₀ of rates in s⁻¹ over one saddle at one site, by harmonic transition-state theory. Each takes its method's energies, and r²SCAN+rVV10's quantum vibrations of the atoms that the zero-point terms cover, with those under 50 cm⁻¹ raised to that. The spread is that of the methods with dispersion. It isn't the whole error, since tunnelling, other paths, anharmonic motion and the other atoms' entropy are left out. None is given where a barrier is too low for the theory, or from a molecule that the method binds by under 3kT. They haven't been checked against measurements, and aren't rates of growth or etching.", "tables": [{"of": "From the gas over the saddle. It's for a free site and an ideal gas at 1 Torr, and holds while adsorbed molecules mostly desorb again. None is given where they would mostly fill the site. The products lie above this saddle, so the whole step can be far slower.", "rates": [{"celsius": 200, "log10_per_second": {"r²SCAN+rVV10": 0.2, "HSE06-D3(BJ)": -0.9, "rev-vdW-DF2": -0.4, "RPBE": -5.8, "ωB97M-V": -1.0}, "spread_in_decades": 1.2}, {"celsius": 300, "log10_per_second": {"r²SCAN+rVV10": 0.5, "HSE06-D3(BJ)": -0.5, "rev-vdW-DF2": -0.1, "RPBE": -4.5, "ωB97M-V": -0.5}, "spread_in_decades": 1.0}, {"celsius": 400, "log10_per_second": {"r²SCAN+rVV10": 0.7, "HSE06-D3(BJ)": -0.2, "rev-vdW-DF2": 0.2, "RPBE": -3.6, "ωB97M-V": -0.2}, "spread_in_decades": 0.9}]}, {"of": "From the adsorbed complex over the saddle. The molecule can desorb instead, so this doesn't rank gases by how readily they react. The products lie above this saddle, so the whole step can be far slower.", "rates": [{"celsius": 100, "log10_per_second": {"r²SCAN+rVV10": -2.5, "HSE06-D3(BJ)": -3.2, "rev-vdW-DF2": -2.5, "RPBE": -4.5, "ωB97M-V": -2.4}, "spread_in_decades": 0.8}, {"celsius": 200, "log10_per_second": {"r²SCAN+rVV10": 0.7, "HSE06-D3(BJ)": 0.1, "rev-vdW-DF2": 0.7, "RPBE": -0.9, "ωB97M-V": 0.8}, "spread_in_decades": 0.7}, {"celsius": 300, "log10_per_second": {"r²SCAN+rVV10": 2.7, "HSE06-D3(BJ)": 2.3, "rev-vdW-DF2": 2.8, "RPBE": 1.5, "ωB97M-V": 2.9}, "spread_in_decades": 0.6}, {"celsius": 400, "log10_per_second": {"r²SCAN+rVV10": 4.2, "HSE06-D3(BJ)": 3.8, "rev-vdW-DF2": 4.2, "RPBE": 3.1, "ωB97M-V": 4.3}, "spread_in_decades": 0.5}]}, {"of": "Backwards from the path's end over the saddle. The molecule can desorb instead, so this doesn't rank gases by how readily they react.", "rates": [{"celsius": 100, "log10_per_second": {"r²SCAN+rVV10": 5.8, "HSE06-D3(BJ)": 5.4, "rev-vdW-DF2": 5.1, "RPBE": 2.8, "ωB97M-V": 6.4}, "spread_in_decades": 1.3}, {"celsius": 200, "log10_per_second": {"r²SCAN+rVV10": 7.1, "HSE06-D3(BJ)": 6.8, "rev-vdW-DF2": 6.5, "RPBE": null, "ωB97M-V": 7.6}, "spread_in_decades": 1.1}, {"celsius": 300, "log10_per_second": {"r²SCAN+rVV10": 8.0, "HSE06-D3(BJ)": 7.7, "rev-vdW-DF2": 7.5, "RPBE": null, "ωB97M-V": 8.4}, "spread_in_decades": 0.9}, {"celsius": 400, "log10_per_second": {"r²SCAN+rVV10": 8.6, "HSE06-D3(BJ)": 8.3, "rev-vdW-DF2": 8.1, "RPBE": null, "ωB97M-V": 8.9}, "spread_in_decades": 0.8}]}]}, "states": {"about": "All of these are r²SCAN+rVV10's, unless a key names another method. An atom's number is its place in the cell, and a bonded neighbour is any atom within about 1.3 times the sum of the covalent radii, which at a saddle can be a mere contact. Energies count from the surface before the step, with any arriving gas far away. An imaginary wavenumber is from DFT's curvature along a direction that the optimiser's model gave, so its size is a lower limit. Stiff vibrations are the harmonic ones above 1300 cm⁻¹, of the atoms around the reacting bonds alone. A slab's gap and edges are those of the whole thin slab at its k-points, surface states and underside included, so they aren't the material's own. Where a molecule has no bound empty level, its LUMO is a state of its box. The dipole is the whole cell's, and is positive where its positive end is on top.", "in_order": [{"state": "the surface before the step", "is": "a minimum", "lengths_Å": {"Al112–Cl113": 2.12}, "stiff_vibrations_per_cm": [3502], "bonded_neighbours_Å": {"Al112": "O98 1.71, O105 1.91, Cl114 2.12, Cl113 2.12", "Cl113": "Al112 2.12"}, "bader_charges_e": {"Al112": 2.54, "Cl113": -0.82}, "gap_eV": {"r²SCAN+rVV10": 6.4, "HSE06-D3(BJ)": 7.31}, "band_edges_from_the_vacuum_eV": {"r²SCAN+rVV10": {"highest_filled": -8.35, "lowest_empty": -1.94}, "HSE06-D3(BJ)": {"highest_filled": -9.05, "lowest_empty": -1.73}}, "dipole_e_Å": -0.43}, {"state": "the arriving gas", "is": "a molecule of H₂O", "lengths_Å": {"O115–H116": 0.96}, "stiff_vibrations_per_cm": [1642, 3811, 3913], "bonded_neighbours_Å": {"O115": "H116 0.96, H117 0.96", "H116": "O115 0.96"}, "bader_charges_e": {"O115": -1.13, "H116": 0.57}, "homo_lumo_gap_eV": {"r²SCAN+rVV10": 7.22, "HSE06-D3(BJ)": 7.97}}, {"state": "the adsorbed complex", "is": "a minimum off the path, the lowest that was found with the gas whole, which may lie at another site", "energy_eV": -1.01, "lengths_Å": {"O115–H116": 0.98, "O115–H102": 1.36, "H116–O107": 1.99}, "stiff_vibrations_per_cm": [1570, 1584, 1714, 3557, 3735], "bonded_neighbours_Å": {"H102": "O105 1.10", "O107": "H110 0.96, Si83 1.63", "O115": "H117 0.97, H116 0.98", "H116": "O115 0.98"}, "bader_charges_e": {"H102": 0.67, "O107": -1.45, "O115": -1.19, "H116": 0.65, "sum over the atoms from the gas": 0.07}, "gap_eV": {"r²SCAN+rVV10": 6.5, "HSE06-D3(BJ)": 7.4}, "dipole_e_Å": -0.26}, {"state": "the path's start", "is": "a minimum", "energy_eV": -0.57, "lengths_Å": {"H116–Cl113": 2.73, "Al112–O115": 2.05, "O115–H116": 0.97, "Al112–Cl113": 2.18}}, {"state": "the saddle", "is": "a saddle", "energy_eV": 0.1, "lengths_Å": {"H116–Cl113": 1.82, "Al112–O115": 1.84, "O115–H116": 1.03, "Al112–Cl113": 2.92}, "angles_deg": {"O115–H116–Cl113": 138, "Al112–Cl113–H116": 53, "H116–O115–Al112": 105, "Cl113–Al112–O115": 64}, "imaginary_wavenumber_per_cm": 136, "stiff_vibrations_per_cm": [1416, 2667, 3182, 3812], "bonded_neighbours_Å": {"Al112": "O98 1.70, O115 1.84, O105 1.88, Cl114 2.17", "Cl113": "none", "O115": "H117 0.96, H116 1.03, Al112 1.84", "H116": "O115 1.03"}, "bader_charges_e": {"Al112": 2.57, "Cl113": -0.74, "O115": -1.35, "H116": 0.64}, "gap_eV": {"r²SCAN+rVV10": 5.85, "HSE06-D3(BJ)": 6.56}, "dipole_e_Å": 0.24}, {"state": "the path's end", "is": "a minimum", "energy_eV": -0.29, "lengths_Å": {"H116–Cl113": 1.41, "Al112–O115": 1.74, "O115–H116": 1.39, "Al112–Cl113": 4.14}, "stiff_vibrations_per_cm": [1488, 3358, 3870], "bonded_neighbours_Å": {"Al112": "O98 1.70, O115 1.74, O105 1.89, Cl114 2.12", "Cl113": "H116 1.41", "O115": "H117 0.96, Al112 1.74", "H116": "Cl113 1.41"}, "bader_charges_e": {"Al112": 2.57, "Cl113": -0.55, "O115": -1.38, "H116": 0.49}, "gap_eV": {"r²SCAN+rVV10": 6.09, "HSE06-D3(BJ)": 6.96}, "dipole_e_Å": -0.11}, {"state": "the surface after the step", "is": "a minimum", "lengths_Å": {"Al112–O115": 1.73}, "stiff_vibrations_per_cm": [3618, 3914], "bonded_neighbours_Å": {"Al112": "O98 1.71, O115 1.73, O105 1.91, Cl114 2.12", "O115": "H117 0.96, Al112 1.73"}, "bader_charges_e": {"Al112": 2.56, "O115": -1.43}, "gap_eV": {"r²SCAN+rVV10": 6.45, "HSE06-D3(BJ)": 7.41}, "band_edges_from_the_vacuum_eV": {"r²SCAN+rVV10": {"highest_filled": -8.08, "lowest_empty": -1.63}, "HSE06-D3(BJ)": {"highest_filled": -8.87, "lowest_empty": -1.46}}, "dipole_e_Å": -0.09}, {"state": "the leaving gas", "is": "a molecule of HCl", "lengths_Å": {"H116–Cl113": 1.28}, "stiff_vibrations_per_cm": [2973], "bonded_neighbours_Å": {"Cl113": "H116 1.28", "H116": "Cl113 1.28"}, "bader_charges_e": {"Cl113": -0.29, "H116": 0.29}, "homo_lumo_gap_eV": {"r²SCAN+rVV10": 7.77, "HSE06-D3(BJ)": 8.29}}]}, "structures": {"about": "Positions in Å of the reacting groups and the atoms that hold them, with the vacuum along +z. The slab is periodic in its plane, so two bonded atoms may be printed a cell apart. The minima and saddles are r²SCAN+rVV10's.", "the path's start": "O98 1.71 11.23 13.82; O105 4.57 11.38 14.06; Al112 2.83 11.45 15.10; Cl113 3.46 9.65 16.17; Cl114 3.33 13.46 15.77; O115 1.27 11.59 16.41; H116 1.02 10.73 16.78; H117 1.48 12.18 17.14", "the saddle": "O98 1.63 11.29 13.85; O105 4.58 11.22 14.02; Al112 2.95 11.52 14.90; Cl113 2.86 8.65 15.46; Cl114 3.39 13.57 15.46; O115 2.67 11.04 16.65; H116 2.75 10.02 16.66; H117 3.08 11.51 17.39", "the path's end": "O98 1.68 11.20 13.85; O105 4.62 11.31 14.02; Al112 2.97 11.45 14.93; Cl113 2.94 7.39 15.76; Cl114 3.10 13.35 15.86; O115 3.13 10.16 16.10; H116 2.96 8.78 15.96; H117 3.45 10.34 16.99"}, "notes_on_the_results": {"doubts": ["The path's start lies 0.44 eV above the adsorbed complex. No path up to it was converged, so a higher saddle may lie there. Or a much easier way may start from that complex."]}, "run_times": ["search for the lowest product with the learned potential PET-MAD and D3(BJ), 2 runs (116 to 117 atoms): 583 to 664 s each on 16 vCPUs (AMD EPYC).", "first guesses at the step's saddles with the learned potential PET-MAD and D3(BJ), 2 runs (116 to 117 atoms): 384 to 510 s each on 16 vCPUs (AMD EPYC).", "relaxations with a learned potential, and not DFT, 3 runs (114 to 117 atoms): 32 to 39 s each on one shared H100.", "checks of the proposed structures with the learned potential PET-MAD and D3(BJ), 3 runs (116 to 117 atoms): 30 to 218 s each on 8 vCPUs (Intel Xeon).", "r²SCAN+rVV10 relaxation in our DFT code, with the learned potential PET-MAD choosing the steps, 14 runs (112 to 117 atoms): 25 to 118 s each on 16 vCPUs (AMD EPYC, Intel Xeon).", "r²SCAN+rVV10 single point in our DFT code, with a search for lower electronic states, 17 runs (112 to 117 atoms): 40 to 130 s each on 16 vCPUs (AMD EPYC, Intel Xeon).", "r²SCAN+rVV10 relaxation of a molecule in our DFT code, with the learned potential PET-MAD choosing the steps, 3 runs (2 to 4 atoms): 12 to 29 s each on 8 vCPUs (AMD EPYC).", "r²SCAN+rVV10 single point of a molecule in our DFT code, with a search for lower electronic states, 3 runs (2 to 4 atoms): 15 to 19 s each on 8 vCPUs (AMD EPYC).", "search for the step's paths with the learned potential PET-MAD and D3(BJ) (117 atoms): 4,100 s on 16 vCPUs (AMD EPYC).", "searches for saddles and their ends with a learned potential, and not DFT, 3 runs (117 atoms): 39 to 464 s each on one shared H100.", "turning groups about their bonds, with no energies: 1 s on 4 vCPUs (AMD EPYC).", "r²SCAN+rVV10 search for saddles and their ends in our DFT code, with the learned potential PET-MAD choosing the steps (117 atoms): 2,072 s on 16 vCPUs (AMD EPYC).", "rev-vdW-DF2 single point in our DFT code, with a search for lower electronic states, 2 runs (114 to 115 atoms): 46 to 50 s each on 16 vCPUs (AMD EPYC).", "RPBE single point in our DFT code, with a search for lower electronic states, 2 runs (114 to 115 atoms): 29 to 34 s each on 16 vCPUs (AMD EPYC).", "HSE06-D3(BJ) single point in our DFT code, with a search for lower electronic states, 2 runs (114 to 115 atoms): 16 to 19 s each on one H200.", "ωB97M-V single point in our DFT code, with a search for lower electronic states, 2 runs (114 to 115 atoms): 25 to 29 s each on one H200.", "rev-vdW-DF2 single point of a molecule in our DFT code, with a search for lower electronic states, 2 runs (2 to 3 atoms): 11 to 21 s each on 8 vCPUs (AMD EPYC).", "RPBE single point of a molecule in our DFT code, with a search for lower electronic states, 2 runs (2 to 3 atoms): 6 to 13 s each on 8 vCPUs (AMD EPYC).", "HSE06-D3(BJ) single point of a molecule in our DFT code, with a search for lower electronic states, 2 runs (2 to 3 atoms): 12 to 19 s each on 8 vCPUs (AMD EPYC).", "ωB97M-V single point of a molecule in our DFT code, with a search for lower electronic states, 2 runs (2 to 3 atoms): 34 to 41 s each on 8 vCPUs (AMD EPYC).", "rev-vdW-DF2 single points on 4 structures in our DFT code, with a search for lower electronic states (117 atoms): 180 s on 16 vCPUs (AMD EPYC).", "RPBE single points on 4 structures in our DFT code, with a search for lower electronic states (117 atoms): 123 s on 16 vCPUs (AMD EPYC).", "HSE06-D3(BJ) single points on 4 structures in our DFT code, with a search for lower electronic states (117 atoms): 62 s on one H200.", "ωB97M-V single points on 4 structures in our DFT code, with a search for lower electronic states (117 atoms): 102 s on one H200.", "r²SCAN+rVV10 force constants by finite differences in our DFT code, 5 runs (114 to 117 atoms): 376 to 483 s each on 16 vCPUs (AMD EPYC).", "r²SCAN+rVV10 force constants by finite differences in our DFT code, 2 runs (2 to 3 atoms): 34 to 35 s each on 8 vCPUs (AMD EPYC)."]}